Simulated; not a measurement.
{"formula": "Mg2Ni5GaB2", "space_group": "P4/mbm", "property": "orbital make-up of the electronic states", "method": {"name": "r²SCAN, with Löwdin's projections of the states", "program": "our DFT code", "known_error": "In our tests on 61 crystals, our DFT code and VASP agreed within 0.05 eV on a centre and 1 point on a share nine times in ten, but another choice of orbitals often changes a share by 10 to 60% of itself, and typically moves a centre by 0.1 eV, or by 0.3 for an early metal's d and 0.7 for a metal's p."}, "notes": ["Our DFT code projects the states on free atoms' orbitals, made orthogonal by Löwdin's method, and our own script averages over energy, so counts and shares are approximate.", "A shell's centre is the mean energy of the middle 80% of its filled states, over all its element's atoms, and its marks are the means around their 10% and 90% points. Its count includes its share of the bonds, so a formally empty shell has one too.", "Energies are from the Fermi level, and states are counted down to −12 eV, or −17 for Ga 4s, Ga 4p and B 2p. A shell may have gaps between its marks, so its centre is a mean and needn't be a level. Weight in a distant band can pull a mark far out, and the centre too.", "Densities of states are of both spins, and are converged to about 5%, except beside narrow peaks and in dips. Those at the Fermi level are averaged over about 0.1 eV, so beside a steep edge they take in its tail.", "The rest of the states lies in shells that aren't named, such as most elements' outer s, or in no orbital, as between the atoms. Most metals' empty p shells aren't projected on, so their neighbours' counts and shares take in part of that weight."], "structure": {"cell": {"a": 8.658, "c": 2.91}, "sites": [["Mg", "4g", 0.1766, 0.6766, 0], ["Ni", "2c", 0, 0.5, 0.5], ["Ni", "8j", 0.0692, 0.2227, 0.5], ["Ga", "2a", 0, 0, 0], ["B", "4g", 0.3793, 0.8793, 0]], "relaxed_in": "r²SCAN", "starting_structure": "a calculated one from the Alexandria database"}, "values": {"filled_shells": {"Ni 3d": {"electrons_per_atom": 8.9, "centre_eV": -2.48, "lower_mark_eV": -4.4, "upper_mark_eV": -1.2}, "Ga 4s": {"electrons_per_atom": 1.3, "centre_eV": -7.47, "lower_mark_eV": -9.9, "upper_mark_eV": -4.2}, "Ga 4p": {"electrons_per_atom": 2.8, "centre_eV": -3.88, "lower_mark_eV": -7.8, "upper_mark_eV": -1.0}, "B 2p": {"electrons_per_atom": 2.9, "centre_eV": -4.67, "lower_mark_eV": -7.2, "upper_mark_eV": -1.6}}, "states_at_the_fermi_level_per_eV_per_atom": 0.62, "mean_states_per_eV_per_atom_in_ranges_from_the_fermi_level": {"−1.5 to 0 eV": 0.49, "−0.3 to 0 eV": 0.44, "0 to 0.3 eV": 0.48, "0 to 1.5 eV": 0.31}, "shares_at_the_fermi_level_percent": {"Ni 3d": 60, "B 2p": 15, "Ga 4p": 5, "Ga 4s": 1, "the rest": 19}, "states_at_the_fermi_level_per_eV_per_atom_of_its_element": {"Ni 3d": 0.73, "Ga 4s": 0.052, "Ga 4p": 0.32, "B 2p": 0.47}}, "ground_state": {"method": "r²SCAN", "program": "our DFT code", "energy_above_hull_meV_per_atom": 7, "magnetic_order": "none"}, "notes_on_the_results": {"notes": ["Within 1.5 eV of the Fermi level the density of states, per eV and atom and averaged over about 0.1 eV, is highest (1.49) at the lower end of that range. Within 1.5 eV of the Fermi level it is lowest (0.18) at +1.40 eV."]}, "run_times": {"this_property": ["Our DFT code, r²SCAN single point with density of states (20 atoms, 192 k-points, 1,408-point k-mesh for the density of states): 49 s on 16 vCPUs (AMD EPYC)."]}}